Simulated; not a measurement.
{"formula": "Rb2MgNp2S6", "space_group": "C2/m", "property": "band gap", "method": {"name": "HSE06, without phonons or spin–orbit coupling", "program": "dft", "known_error": "We have no test on such magnets, and in our tests on four magnetic dioxides of actinides HSE06 missed the measured gap by 0.3 eV on average."}, "notes": ["Whether the gap is direct is judged in the zone of the magnetic cell, which is twice as large as the crystal's primitive cell and folds its bands.", "HSE06 with spin–orbit coupling isn't set up here for magnets.", "Spin–orbit coupling, which is left out, splits a partly filled f shell, and may change this gap markedly.", "The remaining notes are on the crystal's structure and ground state.", "A partly filled 5f shell has several states in r²SCAN, and a calculation can end in one that is up to 0.1 eV per atom above the lowest, with another gap and another ranking of the magnetic orders.", "The ground state's moments on neptunium are the spins alone, without the orbital moments that spin–orbit coupling brings. The real moments on neptunium, and their order, may be quite different, or they may vanish.", "r²SCAN puts the filled 5f levels of neptunium too high and the empty ones too low, so the real gap may be much wider than r²SCAN's.", "r²SCAN+rVV10 can choose the wrong magnetic order, or give one to a crystal that really has none."], "structure": {"cell": {"a": 6.841, "b": 11.846, "c": 8.06, "beta": 106.07}, "sites": [["Rb", "4g", 0, 0.1641, 0], ["Mg", "2c", 0, 0, 0.5], ["Np", "4h", 0, 0.3338, 0.5], ["S", "4i", 0.2669, 0, 0.316], ["S", "8j", 0.2269, 0.1668, 0.6865]], "relaxed_in": "r²SCAN+rVV10", "starting_structure": "a calculated one from the Alexandria database"}, "values": {"band_gap_eV": 2.58, "gap_type": "direct", "least_direct_gap_eV": 2.58, "band_gap_with_spin_orbit_eV": null}, "ground_state": {"method": "r²SCAN+rVV10", "program": "dft", "energy_above_hull_meV_per_atom": 16, "band_gap_eV": 1.14, "magnetic_order": "antiferromagnetic"}, "run_times": {"this_property": ["HSE06 single point with band energies, with its SCF unconverged (22 atoms, 18 k-points, bands at 7 k-points, spin-polarised): 3.2 min on 32 vCPUs (Intel Xeon).", "HSE06 single point with band energies, 2 runs (22 atoms, 18 k-points, bands at 7 k-points, spin-polarised): 15 to 42 min each on 32 vCPUs (Intel Xeon).", "PBEsol+U single point, with its SCF unconverged, 2 runs (22 atoms, 6 k-points, spin-polarised): 49 to 77 s each on 4 vCPUs (AMD EPYC).", "PBEsol+U single point (22 atoms, 6 k-points, spin-polarised): 60 s on 16 vCPUs (AMD EPYC).", "PBEsol+U single point (22 atoms, 6 k-points, spin-polarised): 13 s on 4 vCPUs (AMD EPYC).", "PBEsol+U search for the lowest filling of the orbitals (22 atoms, 6 k-points, spin-polarised, light settings): 3.0 min on 4 vCPUs (AMD EPYC).", "Together these used 33 vCPU-hours."]}}